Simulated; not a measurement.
{"formula": "Y2GeS5", "space_group": "P2_1/c", "property": "relaxed structure and formation energy", "method": {"name": "r²SCAN", "program": "dft", "known_error": "On compounds other than oxides and halides in our tests, it missed measured formation enthalpies by 0.06 eV per atom and volumes by 1.6% on average. Its competing phases and elements may have used any of our builds. Put on one zero, their energies agreed within 0.13 meV per atom in nine of ten, but about one magnetic run in fifty ended in another state."}, "notes": ["A learned potential took the relaxation's first steps, and DFT finished it. No distortion of lower symmetry was looked for, except any that an order of spins or orbitals brings, so the crystal may be unstable against one.", "The hull is built from a list of measured and predicted phases of these elements, in the same method. Most of those were relaxed by a learned potential and then loosely by DFT, which in a few left the potential's cell as it was.", "In our tests the cohesive energies of 22 transition metals missed by 0.4 eV per atom on average, and a compound carries its elements' errors in proportion.", "A label such as Y1 counts that element's sites, in the structure's order.", "The formation energy is relative to hcp Y (ferromagnetic in r²SCAN, unlike the real metal; the moments lower that metal by about 40 meV per Y atom), diamond Ge and orthorhombic S₈.", "Our list of phases has no other structure of this formula, so none was compared.", "The gap in r²SCAN is typically 20 to 30% too narrow, by our tests."], "structure": {"cell": {"a": 7.361, "b": 12.427, "c": 7.683, "beta": 101.62}, "sites": [["Y", "4e", 0.1547, 0.171, 0.1404], ["Y", "4e", 0.2373, 0.5906, 0.039], ["Ge", "4e", 0.345, 0.6154, 0.5883], ["S", "4e", 0.1345, 0.1192, 0.5055], ["S", "4e", 0.1354, 0.7106, 0.6985], ["S", "4e", 0.162, 0.528, 0.3717], ["S", "4e", 0.4161, 0.0137, 0.2845], ["S", "4e", 0.4465, 0.2337, 0.9525]], "relaxed_in": "r²SCAN", "before_relaxation": {"source": "a guess, made by putting other elements into another crystal's structure, and relaxing or resizing it with learned potentials", "space_group": "P2_1/c", "cell": {"a": 7.42, "b": 12.36, "c": 7.68, "beta": 101.29}, "sites": [["Y", "4e", 0.1526, 0.1693, 0.1383], ["Y", "4e", 0.2391, 0.5896, 0.0403], ["Ge", "4e", 0.3452, 0.6158, 0.5897], ["S", "4e", 0.1311, 0.1205, 0.5023], ["S", "4e", 0.1381, 0.7103, 0.7033], ["S", "4e", 0.1634, 0.5275, 0.3739], ["S", "4e", 0.4168, 0.0144, 0.2845], ["S", "4e", 0.4451, 0.2328, 0.9514]]}}, "values": {"formation_energy_eV_per_atom": -1.611, "energy_above_hull_meV_per_atom": 45, "cohesive_energy_eV_per_atom": 4.97, "band_gap_eV": 2.28, "gap_is_direct": false, "least_direct_gap_eV": 2.42, "density_g_per_cm3": 3.96, "volume_Å3_per_atom": 21.51, "magnetic_order": "none", "dimensions_of_bonding": 3, "is_polar": false, "nearest_neighbours_Å": {"Ge–S": 2.19, "Y–S": 2.71}, "neighbours": {"Y1": "9 S at 2.80 to 3.23 Å", "Y2": "8 S at 2.71 to 3.18 Å", "Ge": "4 S (2 at 2.19, 1 at 2.20 and 1 at 2.24 Å) [GeS₄, with angles of 101 to 124°]", "S1": "4 Y (2 at 2.71, 1 at 2.80 and 1 at 2.91 Å)", "S2": "1 Ge at 2.24 Å and 4 Y at 2.92 to 3.06 Å", "S3 and S5": "1 Ge at 2.19 to 2.20 Å and 3 Y at 2.83 to 3.23 Å", "S4": "1 Ge at 2.19 Å and 3 Y (1 at 2.80, 1 at 2.81 and 1 at 2.88 Å)"}, "shortest_distances_of_other_pairs_Å": {"Y–Ge": 3.72}, "lowest_mixture_of_other_formulas": [{"formula": "Y2S3", "space_group": "Ia-3", "share_of_atoms": 0.625, "formation_energy_eV_per_atom": -2.408, "structure_is_by_analogy": true}, {"formula": "GeS2", "space_group": "P2_1/c", "share_of_atoms": 0.375, "formation_energy_eV_per_atom": -0.402, "structure_is_from": "the Materials Project"}], "energy_above_that_mixture_meV_per_atom": 45}, "notes_on_the_results": {"notes": ["Through its 9 S, Y1 shares faces with 4 Y, edges with 3 Y and 2 Ge, and corners with 4 Y and 3 Ge. Through its 8 S, Y2 shares faces with 2 Y, edges with 4 Y and 2 Ge, and corners with 6 Y and 2 Ge. Through its 4 S, Ge shares edges with 4 Y, and corners with 5 Y.", "The Y₂S₃ in the mixture lies 9 meV per atom below a measured form, which is in space group P2_1/m (COD 4030479).", "The relaxed crystal is itself among the listed phases, one built by analogy with a form of La₂GeS₅.", "No moments survive from a start with parallel spins.", "The band gap is indirect, from Γ to the zone-boundary point k = (0.5, 0, 0). The least direct gap lies at the zone-boundary point k = (0.5, 0, 0). Here k is in the reciprocal axes of the conventional cell."]}, "run_times": {"relaxation_and_ground_state": ["The learned potential PET-MAD, first guess at the structure, which DFT may not use (32 atoms): 23 s on 4 vCPUs (AMD EPYC).", "r²SCAN single point, 2 runs (32 atoms): 14 s (20 k-points, spin-polarised) and 14 s (60 k-points) on 16 vCPUs (AMD EPYC).", "r²SCAN relaxation (32 atoms, 20 k-points, 8 steps): 21 s on 16 vCPUs (AMD EPYC).", "r²SCAN single point with band energies, 3 runs (32 atoms, 12 k-points): from 12 s (bands at 17 k-points) to 29 s (bands at 69 k-points) on 16 vCPUs (AMD EPYC), summing to 63 s.", "Together these used 31 vCPU-minutes."]}}